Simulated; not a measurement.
{"formula": "CsMgRuCl6", "space_group": "P312", "property": "electric field gradients and quadrupole couplings", "method": {"name": "r²SCAN+rVV10", "program": "dft", "known_error": "In our tests on 74 crystals, none a known magnet or with a U, 83 quadrupole couplings lay typically 10% from the measured ones, but small ones can be far off, and in four salts with nearly degenerate d orbitals Fe's Mössbauer splittings were mostly 1.6 to 3 times too large."}, "notes": ["The gradients are for atoms at rest. Vzz is the tensor's principal value of largest size. A coupling is the size of eQVzz/h, for the isotope's tabulated quadrupole moment Q (Stone, IAEA, INDC(NDS)-0833, 2021).", "The remaining notes are on the crystal's structure and ground state.", "Without a U, the gap in r²SCAN+rVV10 of a compound with moments on an open d shell can be several times too narrow.", "r²SCAN+rVV10 can choose the wrong magnetic order, or give one to a crystal that really has none."], "caution": "Some of these results are doubtful; see the notes after them.", "values": {"sites": {"Cs": {"Vzz_1e21_V_per_m2": -8.91, "asymmetry": 0.01, "isotope": "133Cs", "quadrupole_coupling_size_MHz": 0.739, "highest_NQR_line_MHz": 0.158}, "Mg": {"Vzz_1e21_V_per_m2": 0.23, "asymmetry": 0.49, "isotope": "25Mg", "quadrupole_coupling_size_MHz": 1.13, "highest_NQR_line_MHz": 0.324}, "Ru": {"Vzz_1e21_V_per_m2": 16.6, "asymmetry": 0.81, "isotope": "101Ru", "quadrupole_coupling_size_MHz": 185, "highest_NQR_line_MHz": 50.4}, "Cl": {"Vzz_1e21_V_per_m2": 14.0, "asymmetry": 0.62, "Vzz_axis": "towards a neighbouring Ru", "isotope": "35Cl", "quadrupole_coupling_size_MHz": 27.7, "highest_NQR_line_MHz": 14.7}}}, "structure": {"cell": {"a": 6.266, "c": 7.839}, "sites": [["Cs", "1a", 0, 0, 0], ["Mg", "1d", "1/3", "2/3", 0.5], ["Ru", "1f", "2/3", "1/3", 0.5], ["Cl", "6l", 0.3713, 0.0142, 0.3239]], "relaxed_in": "r²SCAN+rVV10", "starting_structure": "a calculated one from the Alexandria database"}, "ground_state": {"method": "r²SCAN+rVV10", "program": "dft", "energy_above_hull_meV_per_atom": 52, "magnetic_order": "antiferromagnetic", "kind_of_order_is_decided_in_this_method": false}, "notes_on_the_results": {"notes": ["By Löwdin's projections, Cl's p orbital along the axis of Vzz holds 1.67 electrons, and the two across it 1.92 each on average. These counts move charge from anions to cations, so they compare only between sites with like neighbours, and to about 0.03 electron. In our tests such counts followed large changes of a gradient, but not always those of about 10%.", "The gradients are those of the magnetic state, whose order, uneven filling of the orbitals or slight distortion can give a site a gradient or an asymmetry that the structure's symmetry forbids. Where it makes a site's atoms differ, the largest is given. Vzz runs from +13.4 to +14.0 at Cl. An NQR line leaves out the hyperfine field of that order, which would split it.", "Where the asymmetry is near 1, Vzz's sign and axis say little.", "The remaining notes are on the crystal's structure and ground state.", "The magnetic order is undecided, since the lowest states are too close to rank with confidence.", "In its magnetic order, a distortion strains the crystal by up to 0.3% and shifts atoms by up to 0.03 Å, which is averaged out in the structure that is given.", "The ground state leaves out spin–orbit coupling, which is strong on Ru, and can change or remove the moments, and with them the order and any gap."]}, "run_times": {"this_property": ["r²SCAN+rVV10 single point with electric field gradients (36 atoms, 48 k-points, spin-polarised): 1.7 min on 16 vCPUs (AMD EPYC).", "r²SCAN+rVV10 single point (36 atoms, 48 k-points, spin-polarised): 5.8 min on 16 vCPUs (Intel Xeon).", "Together these used 2.0 vCPU-hours."]}}